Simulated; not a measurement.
{"formula": "Ga3AlN4", "space_group": "Pm", "property": "piezoelectric response", "method": {"name": "r²SCAN, from the Berry phases and stresses of strained cells, the Born charges and the vibrations at Γ, at 0 K", "program": "dft", "known_error": "In our tests of r²SCAN on three crystals like wurtzite, d₃₃ was 2 to 20% from the measured one, and a soft crystal's coefficients, or those whose electrons' and atoms' parts largely cancel, can be much further off."}, "notes": ["The coefficients are the independent ones of one domain, in Voigt's notation, with x along a and y in the plane of a and b. e is for a held strain, and d for a free crystal.", "The remaining notes are on the crystal's structure and ground state.", "The gap in r²SCAN is typically 20 to 30% too narrow, by our tests."], "values": {"largest_longitudinal_e_C_per_m2": 0.89, "largest_longitudinal_d_pC_per_N": 2.9, "largest_shear_d_pC_per_N": 4.1, "size_of_hydrostatic_d_pC_per_N": 0.0, "largest_longitudinal_g_mV_m_per_N": 31.0, "largest_thickness_coupling_k2_percent": 2.1, "largest_shear_thickness_coupling_k2_percent": 2.6, "largest_clamped_film_e31f_C_per_m2": 0.68, "largest_harvesting_figure_GPa": 5.1, "e_C_per_m2": {"e11": 0.89, "e12": -0.47, "e13": -0.45, "e15": 0.0, "e24": 0.04, "e26": -0.3, "e31": 0.0, "e32": 0.02, "e33": -0.03, "e35": -0.3}, "d_pC_per_N": {"d11": 2.9, "d12": -1.5, "d13": -1.4, "d15": 0.0, "d24": 0.3, "d26": -3.0, "d31": 0.0, "d32": 0.1, "d33": -0.1, "d35": -3.0}, "elastic_constants_GPa": {"C11": 404, "C12": 97.5, "C13": 97.4, "C22": 375, "C23": 135, "C33": 373, "C44": 119, "C55": 102, "C66": 102, "C15": 0.0, "C25": 0.8, "C35": -1.3, "C46": 0.6}}, "structure": {"cell": {"a": 5.139, "b": 3.163, "c": 5.477, "beta": 90.04}, "sites": [["Ga", "1a", 0, 0, 0], ["Ga", "1a", 0.4993, 0, 0.6653], ["Ga", "1b", 0.0001, 0.5, 0.4964], ["Al", "1b", 0.4987, 0.5, 0.1642], ["N", "1a", 0.3819, 0, 0.0055], ["N", "1a", 0.879, 0, 0.6653], ["N", "1b", 0.3798, 0.5, 0.4909], ["N", "1b", 0.8675, 0.5, 0.1642]], "relaxed_in": "r²SCAN", "starting_structure": "a calculated one from the Materials Project"}, "ground_state": {"method": "r²SCAN", "program": "dft", "energy_above_hull_meV_per_atom": 4, "magnetic_order": "none"}, "notes_on_the_results": {"notes": ["The longitudinal e is largest in size along a, at +0.89 C/m². Of that, −0.77 comes from the electrons with the atoms held, and +1.66 from the atoms' shifts, to which the vibration at 557 cm⁻¹ (80% N and 10% Al, by kinetic energy) gives +1.17.", "A plate's most nearly longitudinal thickness vibration has a coupling k² of up to 2.1%, with the plate's normal along a. Along it, the static permittivity with the cell held is 10.1, and the stiffness against stretching is 404 GPa. A shear thickness vibration's k² is up to 2.6%, with the normal along (x, y, z) = (−0.83, 0.50, 0.25).", "In a film that its substrate holds in the plane, the transverse coefficient e₃₁,f, which is the charge on its faces for a stretch in the plane, is up to 0.68 C/m² in size, with the film's normal along a. The harvesting figure e₃₁,f²/ε is up to 5.1 GPa, with the normal along a, where the film's relative permittivity is 10.3.", "In size, the largest longitudinal d is 2.9 pC/N, along a. The largest voltage coefficient g of a plate with electrodes on its faces, which is d over the free crystal's permittivity, both along its normal, is 31.0 mV m/N, along a. The largest shear coefficient of any cut is 4.1 pC/N in size, with the field along (x, y, z) = (−0.85, 0.46, 0.23), and the shear in a plane that contains the field. The hydrostatic coefficient, which is the polarisation that an equal pressure on all sides gives, is 0.0 pC/N in size.", "The remaining notes are on the crystal's structure and ground state.", "An estimate puts this formula's other structure higher. It rests on a stored DFT result in the DFT code's r²SCAN."]}, "run_times": {"this_property": ["r²SCAN DFPT Γ-point phonons, permittivity and Born charges with their ground state (8 atoms, 168 k-points, 672-point k-mesh for the field's response in a reduced basis): 2.2 min on 16 vCPUs (AMD EPYC).", "r²SCAN single point with Berry-phase polarisation, 9 runs (8 atoms, 200 k-points): 10 to 15 s each on 4 vCPUs (AMD EPYC), summing to 1.8 min.", "Together these used 42 vCPU-minutes."]}}